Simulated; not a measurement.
{"conductor": "Ir (fcc)", "boundary": "Σ5 (310)[001] symmetric tilt boundary", "disorientation_deg": 36.9, "guest": "F", "series": ["The resistance that guests add to the Σ5 (310)[001] symmetric tilt boundary of Ir (fcc)", "The resistance that F adds to conductors' grain boundaries"], "method": "Landauer transmission at zero bias between two semi-infinite perfect crystals, from plane-wave PAW DFT in our DFT code, in r²SCAN, PBEsol, LAK (the meta-GGA of Lebeda, Aschebrock and Kümmel) and PBEsol+SOC (with spin–orbit coupling), all on one structure. The junction's potential comes from a slab of 82 atoms, with about 15 Å or more of each crystal, k-points that span 38 Å or more, a Gaussian smearing of 0.1 eV and no search for lower electronic states. Each crystal's potential comes from a bulk run of its own. The plane waves fade out smoothly around 570 eV in r²SCAN, 510 eV in PBEsol, 570 eV in LAK and 510 eV in PBEsol+SOC. The conductance per area, G, is averaged over the electrons' energies at 300 K, with the atoms at rest, and is summed over 749 inequivalent k-points in r²SCAN, which the program refined. With G₁ and G₂ the perfect crystals' ballistic conductances, the specific resistance is 1/G − (1/G₁ + 1/G₂)/2, a formula that takes the arriving electrons' directions to be randomised. 1 fΩ m² is 10⁻¹⁵ Ω m². Those sizes and methods are of the cell with 4.28 guests per nm². The clean boundary has the same cutoffs, in its own repeat.", "structure_found_by": "The clean boundary is flat, ordered and at 0 K. 1,660 trials on interatomic potentials, ranked by the learned potential PET-MAD, proposed its forms. r²SCAN relaxed the best in a periodic bicrystal, whose boundaries are about 14 Å apart, and this is the lowest that ended soundly, or the simplest that ties with it. It was then set between two perfect crystals at r²SCAN's lattice, which were held at the offset of that bicrystal's grains, and r²SCAN relaxed the 20 Å between them again, in a slab with about 7 Å or more of each. At 1.07 guests per nm², a learned potential proposed the guest's sites, r²SCAN relaxed 7 of them, and the lowest sound one was taken. Each denser cell starts from that site in a smaller repeat, with no new search, so it needn't be the lowest form at its coverage, and whether it would form wasn't calculated. Every cell was relaxed as a bicrystal with guests at one of its two boundaries, whose grains could part and slide, and then between perfect crystals as the clean one was. The guests are an ordered array, and not a random one. The dilute guest had no moment over 0.1 μB, so no cell has spin.", "tests": "On 15 ordered grain boundaries in 11 conductors, 25 Å of each crystal in the slab changed the resistance by at most 0.5%. Relaxing a region about 10 Å thicker around each of those boundaries changed its resistance by at most 2%. As a second code, SIESTA with TBtrans repeated 200 of our smaller ordered boundaries in PBEsol, on the same structures and by the same formula. Of those, 95 had a guest, and 183 were drawn at random. It gave no result on 2 more. Our DFT code's whole resistance differed from SIESTA's by a median 1.3%, and by at most 20%. In seven null tests, in which the guest was the host's own atom in a shaken supercell, the resistance came within 1.5% of the clean boundary's, and our margin for a real change is twice that. Without the refined run, what the guests add in the main method moved by a median 0.2% of the clean boundary's resistance, and by at most 3%, in 51 cells of 19 cases. A null test at copper's coherent twin was then 3.6% off, so without that run the margin is 7% at a boundary that reflects under a tenth.", "lab_check": "We found no usable measurement of what a known amount of an impurity adds to a boundary's resistance. On elemental metals' clean boundaries this method missed its lab check, as in earlier studies, since real polycrystals resisted up to several times as much.", "the_dilute_site": {"about": "In r²SCAN, PBEsol and RPBE, on r²SCAN's structures, scaled to each method's lattice, at a fixed length and at 0 K. A negative energy favours the boundary over the guest's lowest site in the bulk. In 20 tests, twice the area moved such an energy by about 0.04 eV on average (3 to 6% of the mean size), and by 0.2 eV at most. The lab check above isn't of these energies.", "sort": "in place of Ir", "distance_from_the_boundary's_plane_A": 0.41, "segregation_energy_eV": {"r²SCAN": -1.74, "PBEsol": -1.64, "RPBE": -1.65}}, "by_coverage": [{"guests_per_nm2": 1.07, "guests'_spacing_along_their_rows_and_between_those_A": [9.8, 9.5], "doubts": ["Some of these results are doubtful; see the notes after them."], "results": {"r²SCAN": {"specific_resistance_fOhm_m2": 0.798, "conductance_per_fOhm_m2": 0.7772, "perfect_crystal's_ballistic_conductance_per_fOhm_m2": 2.04, "percent_of_channels_reflected": 62.0, "program's_estimate_of_the_k_sum's_error_in_the_conductance_percent": 0.8}, "PBEsol": {"specific_resistance_fOhm_m2": 0.788, "conductance_per_fOhm_m2": 0.7851, "perfect_crystal's_ballistic_conductance_per_fOhm_m2": 2.06, "percent_of_channels_reflected": 61.8, "program's_estimate_of_the_k_sum's_error_in_the_conductance_percent": 0.8}, "LAK": {"specific_resistance_fOhm_m2": 0.832, "conductance_per_fOhm_m2": 0.7526, "perfect_crystal's_ballistic_conductance_per_fOhm_m2": 2.01, "percent_of_channels_reflected": 62.6, "program's_estimate_of_the_k_sum's_error_in_the_conductance_percent": 0.7}, "PBEsol+SOC": {"no_result": "It ran out of memory."}}, "clean_boundary's_specific_resistance_fOhm_m2": {"r²SCAN": 0.789, "PBEsol": 0.784, "LAK": 0.82, "PBEsol+SOC": 0.826}, "added_resistance_fOhm_m2": {"r²SCAN": 0.008, "PBEsol": 0.004, "LAK": 0.012}, "added_as_percent_of_the_clean": {"r²SCAN": 1, "PBEsol": 0, "LAK": 1}, "agreement": "The change is within our margin of 3% in every method.", "in_r²SCAN": {"guest's_neighbours_within_1.25_times_its_shortest_bonds_A": {"Ir": [2.26, 2.26, 2.79, 2.79, 2.8]}, "widening_over_the_clean_boundary_A": -0.01, "grains'_slide_from_the_start_A": 0.05, "largest_change_in_a_distance_under_3.5_A_from_the_start_A": 0.04, "guest's_Bader_charge_e": -0.66}, "notes_on_the_results": {"doubts": ["In r²SCAN and PBEsol and LAK this cell or the clean one lacks the second, refined self-consistent run, so their difference is less sure.", "In the transmission's longer slab r²SCAN leaves a force of 0.11 eV/Å on a relaxed atom."]}}, {"guests_per_nm2": 4.28, "guests'_spacing_along_their_rows_and_between_those_A": [3.8, 6.1], "doubts": ["Some of these results are doubtful; see the notes after them."], "results": {"r²SCAN": {"specific_resistance_fOhm_m2": 0.873, "conductance_per_fOhm_m2": 0.7341, "perfect_crystal's_ballistic_conductance_per_fOhm_m2": 2.04, "percent_of_channels_reflected": 64.1, "program's_estimate_of_the_k_sum's_error_in_the_conductance_percent": 0.8}, "PBEsol": {"specific_resistance_fOhm_m2": 0.845, "conductance_per_fOhm_m2": 0.7511, "perfect_crystal's_ballistic_conductance_per_fOhm_m2": 2.06, "percent_of_channels_reflected": 63.5, "program's_estimate_of_the_k_sum's_error_in_the_conductance_percent": 0.8}, "LAK": {"specific_resistance_fOhm_m2": 0.914, "conductance_per_fOhm_m2": 0.7092, "perfect_crystal's_ballistic_conductance_per_fOhm_m2": 2.02, "percent_of_channels_reflected": 64.8, "program's_estimate_of_the_k_sum's_error_in_the_conductance_percent": 0.8}, "PBEsol+SOC": {"specific_resistance_fOhm_m2": 0.841, "conductance_per_fOhm_m2": 0.7385, "perfect_crystal's_ballistic_conductance_per_fOhm_m2": 1.95, "percent_of_channels_reflected": 62.1, "program's_estimate_of_the_k_sum's_error_in_the_conductance_percent": 0.9}}, "clean_boundary's_specific_resistance_fOhm_m2": {"r²SCAN": 0.789, "PBEsol": 0.784, "LAK": 0.82, "PBEsol+SOC": 0.826}, "added_resistance_fOhm_m2": {"r²SCAN": 0.084, "PBEsol": 0.061, "LAK": 0.094, "PBEsol+SOC": 0.015}, "added_as_percent_of_the_clean": {"r²SCAN": 11, "PBEsol": 8, "LAK": 12, "PBEsol+SOC": 2}, "agreement": "The change is within our margin of 3% in some of the methods.", "in_r²SCAN": {"guest's_neighbours_within_1.25_times_its_shortest_bonds_A": {"Ir": [2.11, 2.11]}, "widening_over_the_clean_boundary_A": 0.04, "grains'_slide_from_the_start_A": 0.6, "largest_change_in_a_distance_under_3.5_A_from_the_start_A": 0.66, "guest's_Bader_charge_e": -0.63}, "notes_on_the_results": {"doubts": ["From its start at the searched site the grains slid by 0.6 Å, and neighbours' distances changed by up to 0.7 Å. So the boundary has changed its form, and the added resistance includes that.", "The methods differ by more than twofold on what the guest adds, so its size is unsettled.", "In r²SCAN and PBEsol and LAK and PBEsol+SOC this cell or the clean one lacks the second, refined self-consistent run, so their difference is less sure.", "In the transmission's longer slab r²SCAN leaves a force of 0.10 eV/Å on a relaxed atom."]}}], "the_boundary": {"about": "In r²SCAN, for the clean boundary in the periodic bicrystal. A bond joins atoms within 3.28 Å. An atom is disturbed if its neighbours lie, as a root mean square, over a tenth of the shortest bond from their places in either grain.", "lattice_constants_A": [3.845, 3.845, 3.845], "energy_J_m2": 1.66, "excess_volume_A3_per_A2": 0.41, "repeat's_area_A2": 23.4, "the_boundary's_plane_is": "a glide plane", "disturbed_atoms_per_nm2": 34.2, "net_bonds_missing_per_nm2": 25.7, "shortest_distances_A": {"bicrystal": {"Ir–Ir": 2.5}, "bulk": {"Ir–Ir": 2.72}}}, "structure_at_4.28_guests_per_nm2": {"guest's_place_among_the_atoms_between_counted_from_0": 15, "repeat_in_the_plane_A": [[3.845, 0.0, 0.0], [0.0, 6.0794, 0.0]], "lower_crystal": {"fills_the_heights_below_A": 3.855, "vectors_A": [[-3.845, 0.0, 0.0], [0.0, -6.0794, 0.0], [1.9225, -1.8238, 0.6079]], "atoms_A": [["Ir", 2.872, 2.412, 6.591]]}, "atoms_between_A": [["Ir", 2.872, 3.624, 4.167], ["Ir", 0.949, 1.808, 4.758], ["Ir", 2.872, 6.057, 5.382], ["Ir", 0.949, 4.237, 5.978], ["Ir", 2.873, 2.402, 6.598], ["Ir", 0.95, 0.598, 7.206], ["Ir", 2.873, 4.841, 7.786], ["Ir", 0.949, 3.021, 8.421], ["Ir", 2.875, 1.212, 9.044], ["Ir", 0.944, 5.458, 9.601], ["Ir", 2.857, 3.629, 10.221], ["Ir", 0.972, 1.762, 10.877], ["Ir", 2.855, 6.036, 11.45], ["Ir", 0.943, 4.203, 11.925], ["Ir", 0.933, 0.599, 13.196], ["F", 3.358, 3.311, 13.197], ["Ir", 0.949, 4.191, 14.469], ["Ir", 2.859, 6.03, 14.941], ["Ir", 0.977, 1.755, 15.519], ["Ir", 2.861, 3.623, 16.173], ["Ir", 0.948, 5.45, 16.788], ["Ir", 2.881, 1.203, 17.348], ["Ir", 0.954, 3.012, 17.973], ["Ir", 2.877, 4.833, 18.608], ["Ir", 0.955, 0.588, 19.184], ["Ir", 2.878, 2.394, 19.797], ["Ir", 0.954, 4.227, 20.414], ["Ir", 2.877, 6.044, 21.008], ["Ir", 0.954, 1.795, 21.633], ["Ir", 2.877, 3.615, 22.23], ["Ir", 0.955, 5.442, 22.844], ["Ir", 2.877, 1.185, 23.441]], "upper_crystal": {"fills_the_heights_above_A": 23.753, "vectors_A": [[3.845, 0.0, 0.0], [0.0, 6.0794, 0.0], [-1.9225, 1.8238, 0.6079]], "atoms_A": [["Ir", 2.877, 6.05, 21.018]]}}, "run_times": ["r²SCAN relaxation between two leads, in our DFT code (56 atoms): 14 s on one H200.", "r²SCAN relaxation of a bicrystal and its third vector, in our DFT code, 2 runs (176 atoms): 140 to 835 s each on 32 vCPUs (AMD EPYC 9755).", "r²SCAN relaxation between two leads, in our DFT code, 2 runs (56 to 224 atoms): 464 to 2,127 s each on 32 vCPUs (AMD EPYC 9755, Intel Xeon).", "r²SCAN transmission in our DFT code (328 atoms): 640 s on one H100.", "PBEsol transmission in our DFT code, 2 runs (82 to 328 atoms): 38 to 646 s each on one H100.", "LAK transmission in our DFT code (328 atoms): 875 s on one H100.", "transmission in our DFT code, with no result as it ran out of memory, 2 runs: 236 to 406 s each on one H100.", "PBEsol+SOC transmission in our DFT code, in which at least one calculation stopped for want of memory, 2 runs: 3 to 4 s each on 32 vCPUs (AMD EPYC, Intel Xeon).", "r²SCAN transmission in our DFT code, 2 runs (82 atoms): 663 to 2,103 s each on 32 vCPUs (AMD EPYC 9755, Intel Xeon).", "LAK transmission in our DFT code, 2 runs (82 atoms): 954 to 2,037 s each on 32 vCPUs (Intel Xeon).", "PBEsol+SOC transmission in our DFT code, 2 runs (82 atoms): 123 to 265 s each on one H100.", "r²SCAN relaxation of a bicrystal and its third vector, in our DFT code, 2 runs (44 atoms): 36 to 209 s each on 16 vCPUs (Intel Xeon).", "PBEsol transmission in our DFT code (82 atoms): 587 s on 32 vCPUs (AMD EPYC)."]}